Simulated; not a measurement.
{"series": "Permittivity and gap: perovskite SrTiO₃ with 4 Ba for Sr in 8 formula units, with its cations in a quasi-random order, as a (111) film under biaxial strain", "what_changes": "the strain", "about": "These values are gathered from the members' own records, and the series may have further members that aren't given here. A pair of members is compared in the methods that have both. The methods disagree on it if two put it in opposite orders, each by more than any stated margin, and it's otherwise too close to tell if one is within that margin. Signs are counted likewise. A percentage is null where the mean size is within the margin. Agreement between methods doesn't show that they're right.", "quantities": [{"quantity": "1000 over the static permittivity normal to the film", "methods_and_checks": ["DFT in VASP at 0 K, in small ordered cells, from structures that the learned potential PET-MAD proposed. Each functional has its own relaxations. A ferroelectric cell's permittivity is that of one frozen domain. So a dopant or strain that makes it more polar can lower it here, and yet raise it at room temperature, by bringing the Curie point nearer. No such permittivity has a check against measurements. Of the checks against measurements that bear on such cells, r²SCAN+rVV10 passed 2 and missed 4, as the members' records say. It missed the check of changes with doping and alloying. A doped cell is one arrangement in one shape of cell, either of which can decide the sign of a change. Undoped SrTiO₃ is slightly ferroelectric here in r²SCAN+rVV10 and PBEsol, but not in the LDA, so a change that undoes this can raise its permittivity. The real crystal isn't polar even when cold, because of its ions' quantum motion, which is left out here."], "members": [{"member": "−2%", "note": "As the cell repeats, its added Ba atoms form an endless network of sites under 4 Å apart. By formal charges, its ions' shifts give a polarisation in µC/cm² of 12.7 in r²SCAN+rVV10, 14.3 in PBEsol and 0 in the LDA. In the LDA a direction is too flat to resolve, so the value may be as low as 0. Its own record lists a doubt.", "r²SCAN+rVV10": 6.8, "PBEsol": 7.5, "LDA": 0.1}, {"member": "0%", "note": "As the cell repeats, its added Ba atoms form an endless network of sites under 4 Å apart. By formal charges, its ions' shifts give a polarisation in µC/cm² of 17.9 in r²SCAN+rVV10, 18.6 in PBEsol and 12.5 in the LDA. Its own record lists a doubt.", "r²SCAN+rVV10": 7.8, "PBEsol": 7.5, "LDA": 3.7}, {"member": "+2%", "note": "As the cell repeats, its added Ba atoms form an endless network of sites under 4 Å apart. By formal charges, its ions' shifts give a polarisation in µC/cm² of 26 in r²SCAN+rVV10, 26.9 in PBEsol and 22.2 in the LDA. Its own record lists a doubt.", "r²SCAN+rVV10": 18.5, "PBEsol": 17.3, "LDA": 12.7}], "agreement": {"margin": 0.4, "all methods": {"on_each_member's_sign": {"agree": 2, "disagree": 0, "too_close_to_tell": 1}, "on_each_pair's_order": {"agree": 2, "disagree": 0, "too_close_to_tell": 1}}, "PBEsol against r²SCAN+rVV10": {"on_each_member's_sign": {"agree": 3, "disagree": 0}, "on_each_pair's_order": {"agree": 2, "disagree": 0, "too_close_to_tell": 1}, "mean_difference": -0.267, "mean_absolute_difference_as_percent_of_the_mean_size": 6.6, "mean_absolute_difference_in_changes_between_members_as_percent_of_their_mean_size": 16.2}, "LDA against r²SCAN+rVV10": {"on_each_member's_sign": {"agree": 2, "disagree": 0, "too_close_to_tell": 1}, "on_each_pair's_order": {"agree": 3, "disagree": 0}, "mean_difference": -5.53, "mean_absolute_difference_as_percent_of_the_mean_size": 50.2, "mean_absolute_difference_in_changes_between_members_as_percent_of_their_mean_size": 22.2}}}, {"quantity": "1000 over the mean static permittivity", "methods_and_checks": ["DFT in VASP at 0 K, in small ordered cells, from structures that the learned potential PET-MAD proposed. Each functional has its own relaxations. A ferroelectric cell's permittivity is that of one frozen domain. So a dopant or strain that makes it more polar can lower it here, and yet raise it at room temperature, by bringing the Curie point nearer. No such permittivity has a check against measurements. Of the checks against measurements that bear on such cells, r²SCAN+rVV10 passed 2 and missed 4, as the members' records say. It missed the check of changes with doping and alloying. A doped cell is one arrangement in one shape of cell, either of which can decide the sign of a change. Undoped SrTiO₃ is slightly ferroelectric here in r²SCAN+rVV10 and PBEsol, but not in the LDA, so a change that undoes this can raise its permittivity. The real crystal isn't polar even when cold, because of its ions' quantum motion, which is left out here."], "members": [{"member": "−2%", "note": "As the cell repeats, its added Ba atoms form an endless network of sites under 4 Å apart. By formal charges, its ions' shifts give a polarisation in µC/cm² of 12.7 in r²SCAN+rVV10, 14.3 in PBEsol and 0 in the LDA. In the LDA a direction is too flat to resolve, so the value may be as low as 0. Its own record lists a doubt.", "r²SCAN+rVV10": 6.5, "PBEsol": 6.8, "LDA": 0.2}, {"member": "0%", "note": "As the cell repeats, its added Ba atoms form an endless network of sites under 4 Å apart. By formal charges, its ions' shifts give a polarisation in µC/cm² of 17.9 in r²SCAN+rVV10, 18.6 in PBEsol and 12.5 in the LDA. Its own record lists a doubt.", "r²SCAN+rVV10": 9.1, "PBEsol": 8.8, "LDA": 4.3}, {"member": "+2%", "note": "As the cell repeats, its added Ba atoms form an endless network of sites under 4 Å apart. By formal charges, its ions' shifts give a polarisation in µC/cm² of 26 in r²SCAN+rVV10, 26.9 in PBEsol and 22.2 in the LDA. Its own record lists a doubt.", "r²SCAN+rVV10": 17.7, "PBEsol": 16.2, "LDA": 11.0}], "agreement": {"margin": 0.4, "all methods": {"on_each_member's_sign": {"agree": 2, "disagree": 0, "too_close_to_tell": 1}, "on_each_pair's_order": {"agree": 3, "disagree": 0}}, "PBEsol against r²SCAN+rVV10": {"on_each_member's_sign": {"agree": 3, "disagree": 0}, "on_each_pair's_order": {"agree": 3, "disagree": 0}, "mean_difference": -0.5, "mean_absolute_difference_as_percent_of_the_mean_size": 6.3, "mean_absolute_difference_in_changes_between_members_as_percent_of_their_mean_size": 16.1}, "LDA against r²SCAN+rVV10": {"on_each_member's_sign": {"agree": 2, "disagree": 0, "too_close_to_tell": 1}, "on_each_pair's_order": {"agree": 3, "disagree": 0}, "mean_difference": -5.93, "mean_absolute_difference_as_percent_of_the_mean_size": 53.5, "mean_absolute_difference_in_changes_between_members_as_percent_of_their_mean_size": 17.0}}}, {"quantity": "the permittivity between fields of ±1 MV/cm normal to the film", "methods_and_checks": ["DFT in VASP at 0 K, in small ordered cells, from structures that the learned potential PET-MAD proposed. Each functional has its own relaxations. Of the checks against measurements that bear on such cells, r²SCAN+rVV10 passed none and missed 1, as the members' records say. A doped cell is one arrangement in one shape of cell, either of which can decide the sign of a change."], "members": [{"member": "−2%", "note": "As the cell repeats, its added Ba atoms form an endless network of sites under 4 Å apart. The field switches it in r²SCAN+rVV10 and PBEsol. Its own record lists a doubt.", "r²SCAN+rVV10": 333.0, "PBEsol": 352.0, "LDA": 285.0}, {"member": "0%", "note": "As the cell repeats, its added Ba atoms form an endless network of sites under 4 Å apart. The field switches it in every functional. Its own record lists a doubt.", "r²SCAN+rVV10": 393.0, "PBEsol": 403.0, "LDA": 331.0}, {"member": "+2%", "note": "As the cell repeats, its added Ba atoms form an endless network of sites under 4 Å apart. Its own record lists a doubt.", "r²SCAN+rVV10": 54.4, "PBEsol": 58.0, "LDA": 84.6}], "agreement": {"margin": 9.9, "all methods": {"on_each_member's_sign": {"agree": 3, "disagree": 0}, "on_each_pair's_order": {"agree": 3, "disagree": 0}}, "PBEsol against r²SCAN+rVV10": {"on_each_member's_sign": {"agree": 3, "disagree": 0}, "on_each_pair's_order": {"agree": 3, "disagree": 0}, "mean_difference": 10.9, "mean_absolute_difference_as_percent_of_the_mean_size": 4.2, "mean_absolute_difference_in_changes_between_members_as_percent_of_their_mean_size": 4.5}, "LDA against r²SCAN+rVV10": {"on_each_member's_sign": {"agree": 3, "disagree": 0}, "on_each_pair's_order": {"agree": 3, "disagree": 0}, "mean_difference": -26.6, "mean_absolute_difference_as_percent_of_the_mean_size": 18.0, "mean_absolute_difference_in_changes_between_members_as_percent_of_their_mean_size": 27.2}}}, {"quantity": "the gap, in eV", "methods_and_checks": ["DFT in VASP at 0 K, in small ordered cells, from structures that the learned potential PET-MAD proposed. Each functional has its own relaxations, but for the hybrids and any G₀W₀, which are on the r²SCAN+rVV10 structures. Of the checks against measurements that bear on such cells, HSE06 passed 1 and missed none, as the members' records say. A doped cell is one arrangement in one shape of cell, either of which can decide the sign of a change."], "members": [{"member": "−2%", "note": "As the cell repeats, its added Ba atoms form an endless network of sites under 4 Å apart. Its own record lists a doubt.", "r²SCAN+rVV10": 2.36, "PBEsol": 1.97, "LDA": 1.79, "HSE06": 3.46, "dielectric-dependent hybrid": 3.37}, {"member": "0%", "note": "As the cell repeats, its added Ba atoms form an endless network of sites under 4 Å apart. Its own record lists a doubt.", "r²SCAN+rVV10": 2.5, "PBEsol": 2.11, "LDA": 1.95, "HSE06": 3.61, "dielectric-dependent hybrid": 3.58}, {"member": "+2%", "note": "As the cell repeats, its added Ba atoms form an endless network of sites under 4 Å apart. Its own record lists a doubt.", "r²SCAN+rVV10": 2.68, "PBEsol": 2.28, "LDA": 2.07, "HSE06": 3.79, "dielectric-dependent hybrid": 3.84}], "agreement": {"margin": 0.02, "all methods": {"on_each_member's_sign": {"agree": 3, "disagree": 0}, "on_each_pair's_order": {"agree": 3, "disagree": 0}}, "PBEsol against r²SCAN+rVV10": {"on_each_member's_sign": {"agree": 3, "disagree": 0}, "on_each_pair's_order": {"agree": 3, "disagree": 0}, "mean_difference": -0.393, "mean_absolute_difference_as_percent_of_the_mean_size": 15.6, "mean_absolute_difference_in_changes_between_members_as_percent_of_their_mean_size": 3.1}, "LDA against r²SCAN+rVV10": {"on_each_member's_sign": {"agree": 3, "disagree": 0}, "on_each_pair's_order": {"agree": 3, "disagree": 0}, "mean_difference": -0.577, "mean_absolute_difference_as_percent_of_the_mean_size": 22.9, "mean_absolute_difference_in_changes_between_members_as_percent_of_their_mean_size": 18.8}, "HSE06 against r²SCAN+rVV10": {"on_each_member's_sign": {"agree": 3, "disagree": 0}, "on_each_pair's_order": {"agree": 3, "disagree": 0}, "mean_difference": 1.11, "mean_absolute_difference_as_percent_of_the_mean_size": 44.0, "mean_absolute_difference_in_changes_between_members_as_percent_of_their_mean_size": 3.1}, "dielectric-dependent hybrid against r²SCAN+rVV10": {"on_each_member's_sign": {"agree": 3, "disagree": 0}, "on_each_pair's_order": {"agree": 3, "disagree": 0}, "mean_difference": 1.08, "mean_absolute_difference_as_percent_of_the_mean_size": 43.1, "mean_absolute_difference_in_changes_between_members_as_percent_of_their_mean_size": 46.9}}}]}